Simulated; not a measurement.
{"formula": "MgSbSe2Br", "space_group": "C2/m", "property": "electric field gradients and quadrupole couplings", "method": {"name": "r²SCAN+rVV10", "program": "dft", "known_error": "In our tests on 74 crystals, 83 quadrupole couplings of various elements lay typically 10% from the measured ones, and within 25% four times in five, though small ones can be far off."}, "notes": ["The gradients are for atoms at rest. Vzz is the tensor's principal value of largest size. A coupling is the size of eQVzz/h, for the isotope's tabulated quadrupole moment Q (Stone, IAEA, INDC(NDS)-0833, 2021). A site's number counts its element's sites in the structure's order.", "Spin–orbit coupling is left out, which can move the gradients at and beside Sb. In our tests it moved some heavy elements' by next to nothing, and Bi's in Bi₂Se₃ by over half.", "The remaining notes are on the crystal's structure and ground state.", "The gap in r²SCAN+rVV10 is typically 20 to 30% too narrow, by our tests."], "caution": "Some of these results are doubtful; see the notes after them.", "values": {"sites": {"Mg1": {"Vzz_1e21_V_per_m2": -0.61, "asymmetry": 0.14, "isotope": "25Mg", "quadrupole_coupling_size_MHz": 2.93, "highest_NQR_line_MHz": 0.875}, "Mg2": {"Vzz_1e21_V_per_m2": 0.38, "asymmetry": 0.98, "isotope": "25Mg", "quadrupole_coupling_size_MHz": 1.83, "highest_NQR_line_MHz": 0.486}, "Sb": {"Vzz_1e21_V_per_m2": -19.0, "asymmetry": 0.04, "isotope": "121Sb", "quadrupole_coupling_size_MHz": 250, "highest_NQR_line_MHz": 75.0}, "Se1": {"Vzz_1e21_V_per_m2": -23.7, "asymmetry": 0.23}, "Se2": {"Vzz_1e21_V_per_m2": 25.0, "asymmetry": 0.27}, "Br": {"Vzz_1e21_V_per_m2": -10.3, "asymmetry": 0.49, "Vzz_axis": "at 84° to its shortest bond (to Mg)", "isotope": "79Br", "quadrupole_coupling_size_MHz": 77.2, "highest_NQR_line_MHz": 40.1}}}, "structure": {"cell": {"a": 13.069, "b": 3.947, "c": 10.029, "beta": 89.52}, "sites": [["Mg", "2a", 0, 0, 0], ["Mg", "2c", 0, 0, 0.5], ["Sb", "4i", 0.2893, 0, 0.1909], ["Se", "4i", 0.0748, 0, 0.7537], ["Se", "4i", 0.3615, 0, 0.947], ["Br", "4i", 0.372, 0, 0.57]], "relaxed_in": "r²SCAN+rVV10", "starting_structure": "a calculated one, made by putting other elements into a structure from the Materials Project or the Crystallography Open Database and relaxing it with the learned potential PET-OMat"}, "ground_state": {"method": "r²SCAN+rVV10", "program": "dft", "energy_above_hull_meV_per_atom": 0, "magnetic_order": "none"}, "notes_on_the_results": {"notes": ["By Löwdin's projections, Br's p orbital along the axis of Vzz holds 1.94 electrons, and the two across it 1.87 each on average. These counts move charge from anions to cations, so they compare only between sites with like neighbours, and to about 0.03 electron. In our tests an imbalance of under 0.2 electron followed the gradient poorly.", "Where the asymmetry is near 1, Vzz's sign and axis say little."]}, "run_times": {"this_property": ["r²SCAN+rVV10 single point with electric field gradients (10 atoms, 160 k-points): 11 s on 16 vCPUs (Intel Xeon).", "r²SCAN+rVV10 single point (10 atoms, 160 k-points): 12 s on 16 vCPUs (Intel Xeon).", "Together these used 6.1 vCPU-minutes."]}}